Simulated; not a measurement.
{"formula": "La2SnBi4", "space_group": "I4/mmm", "property": "Mössbauer parameters", "of": {"nucleus": "119Sn"}, "method": {"name": "r²SCAN+rVV10", "program": "dft", "known_error": "In our tests its isomer shifts missed 27 measured ones by 0.12 mm/s on average, and its splittings were typically a quarter off, and too large for tin(II)."}, "notes": ["The parameters are for atoms at rest. Velocities are for the γ ray of 23.87 keV. The splitting has the sign of eQVzz, for the excited level's tabulated quadrupole moment Q of −132 mb (Stone, IAEA, INDC(NDS)-0833, 2021).", "The isomer shift is against CaSnO₃ or SnO₂, from the density at the nucleus by a straight line that is fitted to the measured shifts of 27 sites. How well it ranks similar crystals hasn't been tested.", "Spin–orbit coupling is left out, which can move the gradients at and beside Sn and Bi. In our tests it moved some heavy elements' by next to nothing, and Bi's in Bi₂Se₃ by over half."], "structure": {"cell": {"a": 6.984, "c": 9.428}, "sites": [["La", "4c", 0, 0.5, 0], ["Sn", "2a", 0, 0, 0], ["Bi", "8f", 0.25, 0.25, 0.25]], "relaxed_in": "r²SCAN+rVV10", "starting_structure": "a calculated one from the Alexandria database"}, "values": {"sites": {"Sn": {"isomer_shift_mm_per_s": 2.6, "quadrupole_splitting_mm_per_s": -1.08, "Vzz_1e21_V_per_m2": 13.0, "asymmetry": 0, "Vzz_axis": "along c"}}}, "ground_state": {"method": "r²SCAN+rVV10", "program": "dft", "energy_above_hull_meV_per_atom": 108, "magnetic_order": "none"}, "notes_on_the_results": {"notes": ["By Löwdin's projections, Sn's valence shell holds 1.61 s and 2.51 p electrons, of which the p orbital along the axis of Vzz holds 0.75 electrons, and the two across it 0.88 each on average. These counts move charge from anions to cations, so they compare only between sites with like neighbours, and to about 0.03 electron. In our tests an imbalance of under 0.2 electron followed the gradient poorly. In a few test crystals an s electron was worth about +3.6 mm/s of shift, and a p electron −0.4."]}, "run_times": {"this_property": ["r²SCAN+rVV10 single point with electric field gradients, 2 runs (7 atoms): 10 s (10×10×10 k-mesh) and 16 s (12×12×12 k-mesh) on 16 vCPUs (AMD EPYC).", "r²SCAN+rVV10 single point (7 atoms, 384 k-points): 23 s on 4 vCPUs (AMD EPYC).", "Together these used 8.5 vCPU-minutes."]}}